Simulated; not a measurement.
{"formula": "Yb2CoH5", "space_group": "I4mm", "property": "band gap", "method": {"name": "HSE06, without phonons or spin–orbit coupling", "program": "dft", "known_error": "In our tests on two compounds of divalent ytterbium, HSE06's gap without spin–orbit coupling was 0.3 and 0.85 eV narrower than the measured one."}, "notes": ["HSE06 with spin–orbit coupling isn't set up here for magnets.", "Spin–orbit coupling, which is left out, may change this gap.", "Coordinates of k are in the reciprocal axes of the conventional cell.", "The remaining notes are on the crystal's structure and ground state.", "r²SCAN binds trivalent Yb too weakly, by about 0.6 eV for each Yb atom beyond its usual error, and divalent YbCl₂ by 0.4, in our tests against measurement.", "r²SCAN puts the magnetic metals Cr, Fe and Co too low in energy beside many of their compounds, so this crystal's energy above the hull may be too high."], "caution": "Some of these results are doubtful; see the notes after them.", "structure": {"cell": {"a": 4.842, "c": 6.984}, "sites": [["Yb", "4b", 0, 0.5, 0], ["Co", "2a", 0, 0, 0.2398], ["H", "2a", 0, 0, 0.0073], ["H", "8c", 0.2297, 0.2297, 0.2558]], "relaxed_in": "r²SCAN", "starting_structure": "a calculated one from the Alexandria database"}, "values": {"band_gap_eV": 0.73, "gap_type": "indirect", "valence_top_at": "zone-boundary point k = (0.5, 0.5, 0)", "conduction_bottom_at": "zone-boundary point k = (0, 0, 1)", "least_direct_gap_eV": 1.16, "least_direct_gap_at": "zone-boundary point k = (0, 0, 1)", "band_gap_with_spin_orbit_eV": null}, "ground_state": {"method": "r²SCAN", "program": "dft", "energy_above_hull_meV_per_atom": 39, "band_gap_eV": 0.0, "band_gap_with_spin_orbit_eV": 0.0, "magnetic_order": "ferrimagnetic"}, "notes_on_the_results": {"notes": ["HSE06 loses the moments that r²SCAN has, so its result is for a state without any.", "The structure was relaxed as a metal's, since r²SCAN leaves it no gap.", "The remaining notes are on the crystal's structure and ground state.", "DFT often gives a metal weak moments that the real one lacks, so this one's may not be real.", "r²SCAN puts ytterbium's filled 4f states too high, which often closes a gap, and then makes its magnetic order unreliable. In that functional the crystal's electrons nearly fill whole bands, so the real one may well be a semiconductor.", "Spin–orbit coupling takes the ground state's density of states at the Fermi level from 0.57 to 0.13 per eV per atom. So large a change may come from a sharp peak, and is then unreliable."]}, "run_times": {"this_property": ["HSE06 single point with band energies, 3 runs (8 atoms, 6×6×6 k-mesh, spin-polarised): from 64 s (bands at 3 k-points) to 6.8 min (bands at 6 k-points) on 16 vCPUs, summing to 10 min.", "PBEsol+U single point, 6 runs (8 atoms, 3×3×3 k-mesh, spin-polarised): 8 to 31 s each on 4 vCPUs (Intel Xeon), summing to 2.0 min.", "PBEsol+U search for the lowest filling of the orbitals (8 atoms, 3×3×3 k-mesh, spin-polarised, light settings): 22 s on 4 vCPUs (Intel Xeon).", "Together these used 2.9 vCPU-hours."]}}